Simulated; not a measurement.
{"material": "amorphous SiO₂/largely crystalline HfO₂ with an oxide layer of 50% Dy and 50% Gd", "family": "dipole layers between amorphous silica and largely crystalline hafnia", "design": {"dopant": "Dy", "codopant": "Gd", "share": 50}, "added_cations_1e14_per_cm2": {"Dy": 3.63, "Gd": 3.63}, "method": "Learned potentials made this structure. NEP89 quenched the two films, and PET-MAD relaxed them, and then, with every mass set to 25 u, melted the middle of the stack at 5000 K, held it at 3200 K for 4.5 ps, cooled it to 1400 K in 9 ps and then to 100 K, and relaxed it. r²SCAN in VASP at 420 eV (PAW, Γ point, dipole correction) then relaxed it for up to 12 steps, towards 0.12 eV/Å. Atoms tagged 0 stayed where the potentials put them, and those tagged 2 moved as one body. A threshold shift is the vacuum step of a blank, which is the same stack with a layer of HfO₂, less this stack's. The learned potential is poor for open 4f shells, so it melted Y in place of Dy, and only the DFT relaxation tells the two apart. There Dy is trivalent, with its 4f electrons held in the core, so their levels are left out of the gap. The learned potential is poor for open 4f shells, so it melted Y in place of Gd, and only the DFT relaxation tells the two apart. There Gd is trivalent, with its 4f electrons held in the core, so their levels are left out of the gap. Our DFT code has no PAW file of Eu, Gd or Yb with 4f in the core, so VASP calculated these cells. The undoped ones are our DFT code's.", "check_against_measurements": "This method missed its check: for six elements, differences between mean shifts were 0.32 V off, where 0.25 was allowed and predicting no change gives 0.44. That supports a large change's direction, and not its size. The other quantities are unchecked. Measured with Dy alone, in other stacks: about −0.25 V from a 1 nm cap, of which an unknown share reached the interface (Van Elshocht et al., Journal of Vacuum Science and Technology B 27, 209, 2009). Measured with Gd alone, in other stacks: about −0.35 V from a cap of unknown dose, though +0.11 V without the gate's silicon overlayer (Caraveo-Frescas et al., Applied Physics Letters, 2012).", "limits": "There is no silicon channel, gate metal or fixed charge, and the layer was put at the interface by hand. The potentials have no explicit long-range electrostatics. PET-MAD's energies favour large dipoles more than r²SCAN's do, so it probably exaggerates differences between layers. The slab's free faces can set its gap. The melt's height is fixed by an assumed volume for each oxide, which the added thickness mostly repeats.", "note": "This is one small glass. Its step scatters from glass to glass by 0.6 to 1.2 V, depending on the layer, so only the mean of many is a prediction. A state's shares are of its weight inside VASP's PAW spheres, and another division would give other shares.", "caution": "Some of these results are doubtful; see the notes after them.", "zero_of_the_shifts": "The blank only adds HfO₂ to HfO₂, which should shift nothing, yet its vacuum step lies 0.26 ± 0.05 V from that of the stack with no layer, for an unknown cause. So the zero of these shifts is unsure by about that much, and those from the blank were mostly more negative than the measured ones.", "threshold_shift_of_all_cells_V": {"mean": -0.397, "standard_error": 0.07, "cells": 128, "mean_from_the_stack_with_no_layer": -0.133}, "r2SCAN": {"vacuum_step_hafnia_less_silica_eV": 0.692, "slab_gap_eV": 3.168, "highest_filled_state_shares": {"Si": 0.0, "O": 0.94, "Hf": 0.06, "Dy": 0.0, "Gd": 0.0}, "lowest_empty_state_shares": {"Si": 0.11, "O": 0.32, "Hf": 0.08, "Dy": 0.27, "Gd": 0.21}, "threshold_shift_V": -2.219, "largest_force_left_eV_per_angstrom": 0.208, "dopants": {"Dy": {"effective_coordination_number": 5.16, "oxygen_bond_angstrom": 2.286, "share_of_its_oxygens_on_Si": 0.48, "share_of_its_oxygens_on_Hf": 0.62}, "Gd": {"effective_coordination_number": 4.89, "oxygen_bond_angstrom": 2.286, "share_of_its_oxygens_on_Si": 0.5, "share_of_its_oxygens_on_Hf": 0.56}}, "Si_O_Si_bridges": 40, "oxygens_on_one_Si": 16, "O_O_bonds": 0}, "structure_from_the_learned_potentials": {"cell_angstrom": [10.5, 10.5, 29.0], "elements": "Si Si O O Si O Si O Si Si O O O O O O Si O O Si O O Si O O O O O Si O O O O Si O O Si Si O O Si O Si Si O O Si Si O O O O O O Si O O O O O O O Si O O Si O Si Si O O Si O O O Hf Hf O Hf Hf O Hf Hf O O O O O O Hf O O O O O O O O O Hf Hf O O O Hf Hf O O O Hf O O O O Hf O Hf O O Hf Hf O Hf Hf Hf Hf O O O O O Hf O Hf O O O O O Hf O O O Hf Dy O O O O Gd Dy O Gd O O O O O Dy O Gd O Dy Gd", "tags": "10101111000111100010000110110000000110011110001110101001110001100001000111221222111212212211122122212112111212222121112212112121112222112121112211111111111111111111", "positions_angstrom": [[10.162, 3.705, 16.655], [3.743, 7.962, 6.053], [0.286, 8.049, 12.773], [6.683, 7.696, 7.948], [10.377, 6.641, 13.603], [1.192, 7.736, 9.456], [6.598, 9.406, 13.38], [2.706, 5.62, 9.12], [7.82, 4.75, 7.106], [2.595, 2.684, 7.382], [5.491, 1.182, 6.219], [10.353, 0.102, 12.695], [4.45, 5.421, 12.629], [7.586, 1.676, 11.329], [6.068, 9.485, 10.014], [7.615, 5.301, 8.624], [2.109, 6.927, 8.362], [10.08, 1.79, 8.218], [6.295, 6.81, 10.376], [6.416, 6.373, 8.832], [4.412, 10.348, 8.181], [3.906, 3.559, 7.701], [4.159, 0.345, 6.645], [8.235, 9.218, 13.128], [3.939, 7.991, 10.8], [9.396, 4.462, 6.942], [8.743, 4.128, 15.98], [4.867, 1.094, 10.742], [6.806, 7.455, 6.336], [1.114, 6.364, 7.23], [6.284, 1.548, 8.715], [2.072, 2.208, 8.818], [2.573, 7.153, 5.2], [4.028, 4.717, 8.822], [5.128, 5.672, 8.169], [0.47, 1.842, 10.803], [10.449, 8.805, 9.279], [6.64, 1.864, 7.15], [7.368, 5.939, 6.08], [2.957, 3.226, 12.344], [9.672, 9.199, 12.283], [8.96, 6.241, 13.037], [7.9, 3.085, 14.973], [9.496, 8.738, 6.408], [3.752, 9.564, 5.753], [1.523, 3.654, 6.709], [6.075, 1.561, 11.815], [0.712, 1.395, 9.278], [4.455, 4.117, 10.257], [0.493, 5.216, 5.013], [6.037, 8.193, 12.402], [6.892, 3.44, 6.873], [3.762, 0.781, 15.699], [9.544, 8.254, 7.969], [1.056, 6.641, 5.638], [9.55, 8.904, 10.658], [0.749, 10.243, 9.173], [0.094, 4.44, 18.049], [3.296, 7.754, 7.617], [2.926, 1.389, 6.492], [8.011, 1.134, 6.753], [5.761, 9.149, 14.747], [4.328, 3.99, 11.876], [10.473, 7.84, 5.455], [5.292, 7.533, 5.72], [9.605, 1.288, 6.724], [10.063, 10.273, 6.343], [5.401, 0.342, 9.378], [0.107, 3.94, 6.005], [7.954, 8.522, 5.866], [10.096, 2.412, 5.616], [5.506, 8.189, 10.834], [0.352, 2.511, 20.234], [0.444, 9.348, 20.348], [1.899, 4.137, 22.17], [8.618, 0.636, 23.552], [1.73, 7.614, 16.335], [4.617, 7.642, 21.977], [3.372, 0.638, 23.562], [6.032, 2.388, 22.452], [2.95, 9.744, 12.976], [3.713, 9.504, 14.821], [6.91, 7.373, 19.548], [9.869, 4.14, 21.966], [8.068, 3.615, 19.161], [9.868, 0.639, 21.97], [4.668, 2.391, 23.928], [3.495, 8.77, 16.842], [4.617, 0.642, 21.974], [0.785, 5.888, 22.452], [0.924, 4.298, 15.778], [3.29, 10.361, 19.327], [0.327, 7.466, 17.769], [9.866, 7.639, 21.967], [1.898, 7.64, 22.172], [6.062, 0.376, 12.949], [9.916, 2.391, 23.926], [7.476, 9.389, 23.976], [7.475, 5.884, 23.981], [4.763, 2.363, 16.549], [6.032, 9.388, 22.454], [7.863, 3.814, 13.52], [1.545, 9.646, 15.644], [2.225, 2.388, 23.987], [7.353, 10.037, 17.894], [5.007, 0.546, 19.86], [4.828, 3.975, 17.871], [2.226, 9.389, 23.986], [8.479, 9.521, 16.329], [3.37, 7.638, 23.564], [7.147, 0.638, 22.16], [4.618, 4.146, 21.976], [1.897, 0.638, 22.174], [10.269, 2.146, 16.83], [0.785, 2.388, 22.455], [0.685, 0.102, 17.969], [9.724, 4.334, 19.905], [2.997, 2.103, 17.756], [9.917, 9.384, 23.926], [8.621, 7.635, 23.553], [10.235, 7.544, 19.733], [7.474, 2.386, 23.975], [10.28, 0.66, 19.695], [2.598, 0.134, 17.517], [0.784, 9.387, 22.455], [2.05, 3.948, 14.131], [7.148, 4.138, 22.162], [8.714, 1.71, 14.599], [8.473, 0.65, 19.055], [8.53, 8.411, 18.781], [7.144, 7.636, 22.168], [3.37, 4.138, 23.563], [9.916, 5.886, 23.923], [8.62, 4.136, 23.551], [0.697, 5.85, 20.291], [5.725, 2.409, 20.274], [4.667, 5.889, 23.938], [8.656, 6.205, 19.939], [2.224, 5.889, 23.983], [6.214, 4.175, 19.311], [5.883, 5.84, 20.37], [6.186, 8.382, 17.802], [4.669, 9.391, 23.932], [6.03, 5.886, 22.459], [2.713, 7.427, 12.461], [1.2, 5.693, 13.248], [6.162, 9.425, 20.19], [3.49, 3.644, 15.461], [6.776, 6.016, 17.991], [2.425, 4.212, 17.621], [8.529, 7.214, 16.62], [6.471, 2.774, 15.625], [6.87, 5.809, 13.259], [3.103, 7.503, 14.585], [6.832, 6.558, 15.222], [0.95, 2.354, 13.724], [2.97, 6.201, 17.067], [10.423, 7.044, 15.188], [1.99, 1.104, 12.293], [5.521, 2.989, 12.369], [5.115, 6.899, 16.638], [5.72, 0.857, 17.879], [10.148, 0.344, 15.746], [9.296, 2.168, 12.485]]}, "structure_after_r2SCAN": {"cell_angstrom": [10.5, 10.5, 29.0], "elements": "Si Si O O Si O Si O Si Si O O O O O O Si O O Si O O Si O O O O O Si O O O O Si O O Si Si O O Si O Si Si O O Si Si O O O O O O Si O O O O O O O Si O O Si O Si Si O O Si O O O Hf Hf O Hf Hf O Hf Hf O O O O O O Hf O O O O O O O O O Hf Hf O O O Hf Hf O O O Hf O O O O Hf O Hf O O Hf Hf O Hf Hf Hf Hf O O O O O Hf O Hf O O O O O Hf O O O Hf Dy O O O O Gd Dy O Gd O O O O O Dy O Gd O Dy Gd", "tags": "10101111000111100010000110110000000110011110001110101001110001100001000111221222111212212211122122212112111212222121112212112121112222112121112211111111111111111111", "positions_angstrom": [[10.172, 3.835, 16.45], [3.743, 7.962, 6.053], [0.298, 8.086, 12.652], [6.683, 7.696, 7.948], [10.376, 6.651, 13.426], [1.186, 7.731, 9.45], [6.584, 9.407, 13.36], [2.699, 5.608, 9.101], [7.82, 4.75, 7.106], [2.595, 2.684, 7.382], [5.491, 1.182, 6.219], [10.322, 0.126, 12.705], [4.354, 5.413, 12.554], [7.544, 1.668, 11.26], [6.096, 9.489, 9.978], [7.615, 5.301, 8.624], [2.109, 6.927, 8.362], [10.08, 1.79, 8.218], [6.333, 6.82, 10.375], [6.416, 6.373, 8.832], [4.412, 10.348, 8.181], [3.906, 3.559, 7.701], [4.159, 0.345, 6.645], [8.205, 9.188, 13.047], [3.949, 7.953, 10.653], [9.396, 4.462, 6.942], [8.729, 4.199, 15.804], [4.85, 1.077, 10.735], [6.806, 7.455, 6.336], [1.114, 6.364, 7.23], [6.284, 1.548, 8.715], [2.072, 2.208, 8.818], [2.573, 7.153, 5.2], [4.028, 4.717, 8.822], [5.128, 5.672, 8.169], [0.475, 1.782, 10.773], [10.456, 8.811, 9.267], [6.64, 1.864, 7.15], [7.368, 5.939, 6.08], [2.918, 3.191, 12.227], [9.658, 9.232, 12.246], [8.995, 6.251, 12.774], [7.884, 3.152, 14.829], [9.496, 8.738, 6.408], [3.752, 9.564, 5.753], [1.523, 3.654, 6.709], [6.056, 1.561, 11.807], [0.73, 1.365, 9.256], [4.494, 4.094, 10.221], [0.493, 5.216, 5.013], [5.963, 8.239, 12.36], [6.892, 3.44, 6.873], [3.754, 0.844, 15.495], [9.544, 8.254, 7.969], [1.056, 6.641, 5.638], [9.541, 8.983, 10.61], [0.783, 10.225, 9.091], [0.057, 4.622, 17.817], [3.296, 7.754, 7.617], [2.926, 1.389, 6.492], [8.011, 1.134, 6.753], [5.737, 9.139, 14.715], [4.295, 3.968, 11.833], [10.473, 7.84, 5.455], [5.292, 7.533, 5.72], [9.605, 1.288, 6.724], [10.063, 10.273, 6.343], [5.404, 0.343, 9.382], [0.107, 3.94, 6.005], [7.954, 8.522, 5.866], [10.096, 2.412, 5.616], [5.501, 8.203, 10.788], [0.349, 2.666, 19.955], [0.427, 9.502, 20.087], [1.879, 4.292, 21.888], [8.598, 0.791, 23.27], [1.689, 7.668, 16.156], [4.597, 7.797, 21.695], [3.352, 0.793, 23.28], [6.013, 2.542, 22.17], [2.965, 9.726, 12.833], [3.69, 9.534, 14.696], [6.897, 7.5, 19.326], [9.849, 4.295, 21.684], [8.071, 3.736, 18.905], [9.848, 0.794, 21.688], [4.648, 2.546, 23.646], [3.45, 8.833, 16.674], [4.598, 0.797, 21.692], [0.765, 6.043, 22.17], [0.916, 4.456, 15.566], [3.32, 10.398, 19.121], [0.292, 7.614, 17.55], [9.846, 7.794, 21.685], [1.878, 7.795, 21.89], [6.062, 0.391, 12.948], [9.896, 2.546, 23.644], [7.456, 9.544, 23.694], [7.455, 6.039, 23.699], [4.755, 2.432, 16.368], [6.012, 9.543, 22.172], [7.898, 3.845, 13.352], [1.542, 9.685, 15.42], [2.205, 2.543, 23.706], [7.337, 10.124, 17.688], [5.0, 0.7, 19.612], [4.853, 4.089, 17.62], [2.206, 9.544, 23.705], [8.471, 9.592, 16.133], [3.35, 7.793, 23.282], [7.127, 0.793, 21.878], [4.598, 4.3, 21.694], [1.878, 0.793, 21.892], [10.393, 2.288, 16.628], [0.765, 2.543, 22.174], [0.711, 0.22, 17.754], [9.699, 4.491, 19.655], [3.085, 2.145, 17.625], [9.897, 9.539, 23.644], [8.601, 7.79, 23.271], [10.206, 7.697, 19.514], [7.454, 2.541, 23.693], [10.272, 0.816, 19.456], [2.621, 0.205, 17.347], [0.764, 9.542, 22.173], [2.035, 4.01, 13.991], [7.128, 4.293, 21.88], [8.687, 1.762, 14.513], [8.514, 0.797, 18.715], [8.507, 8.551, 18.591], [7.124, 7.791, 21.886], [3.35, 4.293, 23.281], [9.896, 6.04, 23.641], [8.601, 4.29, 23.269], [0.67, 6.004, 20.035], [5.718, 2.562, 20.002], [4.647, 6.044, 23.656], [8.643, 6.337, 19.693], [2.204, 6.044, 23.701], [6.235, 4.315, 19.059], [5.87, 5.975, 20.102], [6.186, 8.457, 17.578], [4.649, 9.546, 23.651], [6.01, 6.041, 22.178], [2.699, 7.463, 12.35], [1.204, 5.725, 13.059], [6.194, 9.612, 19.905], [3.451, 3.678, 15.3], [6.824, 6.118, 17.763], [2.418, 4.273, 17.493], [8.513, 7.301, 16.459], [6.43, 2.891, 15.422], [6.89, 5.836, 13.06], [3.12, 7.529, 14.442], [6.888, 6.632, 14.999], [0.936, 2.398, 13.677], [2.929, 6.278, 16.894], [10.392, 7.055, 15.007], [1.954, 1.092, 12.31], [5.494, 2.989, 12.356], [5.112, 6.948, 16.417], [5.72, 0.946, 17.632], [10.172, 0.422, 15.634], [9.286, 2.225, 12.395]]}, "notes_on_the_results": {"known_limit": "Where our DFT code holds a lanthanide's 4f shell in the core, it uses pslibrary's PAW files with an added f projector. That projector was set by agreement with VASP, so a repeat in VASP isn't wholly independent. "}, "run_times": ["melt and quench of 2 cells with the learned potential PET-MAD, 64 runs (164 atoms): 2,118 to 5,476 s each on 4 vCPUs (AMD EPYC, Intel Xeon).", "r²SCAN relaxation in VASP, 128 runs (164 atoms): 1,031 to 5,583 s each on 16 vCPUs (AMD EPYC, Intel Xeon).", "HSE06 single point in VASP, 4 runs (164 atoms): 1,487 to 2,239 s each on 16 vCPUs (AMD EPYC)."]}